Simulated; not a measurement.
{"formula": "TiGe2", "space_group": "Fddd", "property": "barrier to an atom's migration", "of": {"atom": "Ge", "mechanism": "vacancy", "path": "the easiest that leads in all three directions"}, "method": {"name": "r²SCAN in a supercell, on paths from nudged elastic bands in the learned potential PET-MAD", "program": "The DFT code, with UPET 0.3.1 and ASE 3.30 for the paths", "known_error": "For vacancies in eight pure metals in our tests, plain r²SCAN missed measured barriers by 0.12 eV on average."}, "notes": ["The barrier is the least energy, above the lowest form of one isolated vacancy, at which the hops that were found join into one network in three directions. The energy to make the vacancy, its binding to other defects, and zero-point motion are left out.", "The supercell has 48 atoms and repeats every 10.0 Å, with the crystal's lattice held. The vacancy is neutral, since the crystal is a metal.", "The potential's own values and the size corrections come from structures that the learned potential PET-MAD relaxed and DFT didn't. The potential was trained on r²SCAN.", "Each energy has its own size correction, for the strain between the defect and its periodic copies, which the potential finds in a cell of 288 atoms.", "Fixed settings of the search for hops, unless a run says otherwise: BFGS relaxes the defect's forms to 0.015 eV/Å or for 150 steps, whichever comes first. A band starts with 5 to 9 images between its ends, and has springs of 1 eV/Å² and the improved tangent. FIRE moves it to 0.3 eV/Å or for 25 steps, and then, with its top image climbing and looser limits for the others, to 0.04 eV/Å or for 80 steps. A band that passes a resting place is split there. A top image that hasn't settled is then moved on its own, by BFGS. A hop is given up if its ends relax to other places, if over 0.12 eV/Å is left on its top image, or if an atom jumps over 2.2 Å between images. In a larger cell BFGS relaxes each form and saddle to 0.01 eV/Å or for 110 steps, with a saddle kept from moving along its band. Any band still running 120 minutes into the search is stopped, and so is any relaxation at 180 minutes.", "Fixed settings of DFT's correction of a hop: it takes up to 10 quasi-Newton steps, which start from the potential's force constants and move no atom over 0.2 Å. They end once the next is predicted to change the energy by under 0.02 eV, or 0.06 after the last that is allowed, and that change is added. A saddle whose first forces reach 0.15 eV/Å (rms) is also tested by a step off it, if any step is left.", "The remaining notes are on the crystal's structure and ground state.", "A real form can lie above another if it is made at high pressure or temperature. DFT can also misrank two forms, as r²SCAN puts rutile above anatase, and hcp Co above bcc."], "caution": "Some of these results are doubtful; see the notes after them.", "values": {"barrier_in_all_three_directions_eV": 0.47, "hops_calculated_in_DFT": [{"between": "two Ge sites", "length_Å": 2.63, "saddle_above_the_lowest_form_eV": 0.47}], "neighbours_of_the_moving_atom": {"at_the_limiting_saddle": "2 Ti at 2.54 Å and 4 Ge at 2.74 to 2.84 Å", "nearest_other_atom_there": "Ti at 3.47 Å", "nearest_Ti_there_had_they_not_moved": "2.43 Å", "nearest_Ti_when_it_is_on_its_lattice_site": "5 at 2.62 to 2.90 Å"}, "size_correction_in_the_barrier_eV": -0.01, "by_the_learned_potential_alone": {"barrier_in_all_three_directions_eV": 0.41, "energies_along_the_limiting_hop_without_size_correction_eV": [0.0, 0.16, 0.36, 0.41, 0.33, 0.12, 0.0], "limiting_hop_bows_by_Å": 0.0}}, "structure": {"origin_choice": 2, "cell": {"a": 5.031, "b": 8.618, "c": 8.755}, "sites": [["Ti", "8a", 0.125, 0.125, 0.125], ["Ge", "16f", 0.125, 0.4572, 0.125]], "relaxed_in": "r²SCAN", "starting_structure": "a calculated one from the Materials Project"}, "ground_state": {"method": "r²SCAN", "program": "dft", "energy_above_hull_meV_per_atom": 48, "magnetic_order": "none"}, "notes_on_the_results": {"notes": ["The path also needs 1 other kind of hop, with a lower saddle, which this calculation left to the potential. Only hops between Ge's own sites were tried, though in an alloy a path through another element's may be lower.", "On the potential's vacancy and saddle, r²SCAN found forces of 0.10 eV/Å (rms). Relaxing them in r²SCAN moved atoms by up to 0.08 Å. That took 1 step for the vacancy and 1 step for the saddle.", "The easiest path, which crosses the crystal along a, takes 0.22 eV, by a calculation that rests partly on structures which only the potential relaxed.", "In the supercell the potential has 0.09 eV for the saddle that limits its own easiest path, and on the same structures, with no atom moved, a second potential, PET-OMat, has 0.26 eV.", "The search follows a limited number of forms and hops, and can miss a lower path. Of 4 candidate hops, 3 were followed to a saddle.", "The remaining notes are on the crystal's structure and ground state.", "Another structure of this formula, one built by analogy with a form of HfGe₂, in space group Cmcm, lies 10 meV per atom below the crystal."]}, "run_times": {"this_property": ["The learned potential PET-MAD, relaxations and nudged elastic bands for a vacancy's hops (47 atoms, at least 3 paths, minima and saddles relaxed again with 287 atoms): 2.3 min on 16 vCPUs (AMD EPYC).", "The learned potential PET-MAD, finite-difference Hessian to precondition DFT's steps, 2 runs (47 atoms): 36 to 48 s each on 4 vCPUs (AMD EPYC).", "r²SCAN single point, 4 runs (47 atoms, 72 k-points): 61 s to 1.7 min each on 16 vCPUs (AMD EPYC), summing to 5.5 min.", "Together these used 2.2 vCPU-hours."]}}